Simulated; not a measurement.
{"formula": "Dy2Sb5", "space_group": "P2_1/m", "property": "relaxed structure and formation energy", "method": {"name": "r²SCAN+rVV10", "program": "our DFT code"}, "notes": ["A learned potential took the relaxation's first steps, and DFT finished it. No distortion of lower symmetry was looked for, except any that an order of spins or orbitals brings, so the crystal may be unstable against one.", "The values with spin–orbit coupling rest on a further run, with no atom moved. All the others leave it out. The coupling's change in the states at the Fermi level is from a coarse mesh of k-points, which in our tests left it up to 0.06 per eV per atom off.", "The hull is built from a list of measured and predicted phases of these elements, in the same method. Most of those were relaxed by a learned potential and then loosely by DFT, which in a few left the potential's cell as it was.", "The states at the Fermi level are averaged over about 0.1 eV.", "A label such as Dy1 counts that element's sites, in the structure's order.", "Our list of phases has no other structure of this formula, so none was compared.", "Dy is calculated as trivalent, with its 4f electrons held in the core, so their moment and levels are left out. Its PAW file is pslibrary's, regenerated with an added f projector that was set by agreement with VASP.", "Holding 4f in the core leaves false steps in formation energy from one lanthanide to the next. The energy above the hull mostly cancels these steps. A frozen 4f shell overstates the lanthanides' contraction.", "Its values with spin–orbit coupling are our DFT code's without it, plus the changes that VASP finds in r²SCAN, since our DFT code can't add it with our PAW files that hold 4f electrons in the core."], "values": {"formation_energy_eV_per_atom": -0.783, "energy_above_hull_meV_per_atom": 13, "band_gap_eV": 0.0, "states_at_fermi_level_per_eV_per_atom": 0.22, "unenhanced_sommerfeld_coefficient_mJ_per_K2_per_mol_of_atoms": 0.51, "density_g_per_cm3": 7.9, "volume_Å3_per_atom": 28.03, "magnetic_order_without_4f_moments": "none", "formation_energy_with_spin_orbit_eV_per_atom": -0.782, "band_gap_with_spin_orbit_eV": 0.0, "states_at_fermi_level_with_spin_orbit_per_eV_per_atom": 0.23, "dimensions_of_bonding": 3, "is_polar": false, "nearest_neighbours_Å": {"Sb–Sb": 2.83, "Dy–Sb": 3.09}, "neighbours": {"Dy1": "9 Sb at 3.16 to 3.37 Å [1 more Sb at 3.81 Å]", "Dy2, Dy3 and Dy4": "9 Sb at 3.09 to 3.34 Å", "Sb1": "6 Sb (3 at 2.83 to 2.93 and 3 at 3.46 to 3.54 Å)", "Sb2 and Sb4": "4 Sb at 2.93 to 3.17 Å and 4 Dy at 3.17 to 3.28 Å", "Sb3": "3 Sb (2 at 2.90 and 1 at 3.46 Å, the nearest two 92° apart) and 3 Dy (1 at 3.25 and 2 at 3.34 Å)", "Sb5": "6 Dy (2 at 3.11, 2 at 3.14 and 2 at 3.16 Å) [trigonal prism]", "Sb6": "4 Sb (2 at 2.93 and 2 at 3.06 Å) and 4 Dy (1 at 3.15, 2 at 3.24 and 1 at 3.30 Å)", "Sb7": "4 Sb (2 at 2.90 and 2 at 3.16 Å) and 4 Dy (1 at 3.09, 2 at 3.25 and 1 at 3.28 Å)", "Sb8": "3 Sb (1 at 2.83 and 2 at 3.00 Å) and 3 Dy (2 at 3.16 and 1 at 3.37 Å)", "Sb9": "2 Sb at 3.12 Å and 5 Dy (2 at 3.16, 2 at 3.21 and 1 at 3.33 Å)", "Sb10": "4 Sb (2 at 2.93 and 2 at 3.17 Å) and 3 Dy (1 at 3.29 and 2 at 3.35 Å)"}, "shortest_distances_of_other_pairs_Å": {"Dy–Dy": 3.98}, "lowest_mixture_of_other_formulas": [{"formula": "DySb", "space_group": "Fm-3m", "share_of_atoms": 0.571, "formation_energy_eV_per_atom": -1.394, "structure_is_from": "the Materials Project"}, {"formula": "Sb", "share_of_atoms": 0.429}], "energy_above_that_mixture_meV_per_atom": 13}, "structure": {"cell": {"a": 13.093, "b": 4.187, "c": 14.663, "beta": 102.5}, "sites": [["Dy", "2e", 0.0475, 0.25, 0.3626], ["Dy", "2e", 0.3313, 0.25, 0.5777], ["Dy", "2e", 0.3385, 0.25, 0.8547], ["Dy", "2e", 0.608, 0.25, 0.7715], ["Sb", "2e", 0.0284, 0.25, 0.0997], ["Sb", "2e", 0.1389, 0.25, 0.6765], ["Sb", "2e", 0.2792, 0.25, 0.0589], ["Sb", "2e", 0.287, 0.25, 0.3487], ["Sb", "2e", 0.5747, 0.25, 0.2654], ["Sb", "2e", 0.5757, 0.25, 0.5521], ["Sb", "2e", 0.5805, 0.25, 0.9754], ["Sb", "2e", 0.8469, 0.25, 0.1752], ["Sb", "2e", 0.8571, 0.25, 0.4809], ["Sb", "2e", 0.8606, 0.25, 0.7786]], "relaxed_in": "r²SCAN+rVV10", "before_relaxation": {"source": "a calculated one from the Materials Project", "space_group": "P2_1/m", "cell": {"a": 13.187, "b": 4.213, "c": 14.779, "beta": 102.45}, "sites": [["Dy", "2e", 0.0479, 0.25, 0.3642], ["Dy", "2e", 0.33, 0.25, 0.5779], ["Dy", "2e", 0.3374, 0.25, 0.8552], ["Dy", "2e", 0.6059, 0.25, 0.7711], ["Sb", "2e", 0.0302, 0.25, 0.1033], ["Sb", "2e", 0.1381, 0.25, 0.6765], ["Sb", "2e", 0.2818, 0.25, 0.0601], ["Sb", "2e", 0.2882, 0.25, 0.3504], ["Sb", "2e", 0.5763, 0.25, 0.2654], ["Sb", "2e", 0.5764, 0.25, 0.5528], ["Sb", "2e", 0.5799, 0.25, 0.9751], ["Sb", "2e", 0.8476, 0.25, 0.1762], ["Sb", "2e", 0.8572, 0.25, 0.4807], ["Sb", "2e", 0.8593, 0.25, 0.7777]]}}, "notes_on_the_results": {"notes": ["The formation energy is relative to hcp Dy (taken without spin, though weak 5d moments would lower that metal by about 20 meV per atom in r²SCAN with 4f frozen) and rhombohedral Sb.", "The relaxed crystal is itself among the listed phases, one from the Materials Project, and the Materials Project or the COD lists a sample in its space group.", "No moments survive from a start with parallel spins."], "on_the_method": {"known_error": "On compounds with a large volume per atom in our tests, it missed measured formation enthalpies by 0.06 eV per atom and volumes by 1.7% on average. Its competing phases and elements may have used any of our builds. Put on one zero, their energies agreed within 0.13 meV per atom in nine of ten, but about one magnetic run in fifty ended in another state."}}, "run_times": {"relaxation_and_ground_state": ["The learned potential PET-OMat, first guess at the structure, which DFT may not use (28 atoms): 8 s on 4 vCPUs (Intel Xeon).", "Our DFT code, r²SCAN+rVV10 single point, 4 runs (28 atoms): from 15 s (42 k-points, light settings) to 31 s (120 k-points) on 16 vCPUs (AMD EPYC), summing to 99 s.", "Our DFT code, r²SCAN+rVV10 relaxation (28 atoms, 56 k-points, 7 steps): 49 s on 16 vCPUs (AMD EPYC).", "Our DFT code, r²SCAN+rVV10 single point with band energies (28 atoms, 60 k-points, bands at 116 k-points): 67 s on 16 vCPUs (AMD EPYC)."]}}